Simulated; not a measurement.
{"formula": "Li2MnWO6", "space_group": "R3", "property": "effective masses", "method": {"name": "r²SCAN+U without spin–orbit coupling or phonons, as the bare bands' conductivity masses, averaged over each edge's carriers at 300 K", "program": "The DFT code and BoltzTraP2 26.3.1"}, "notes": ["A carrier's mass is the harmonic mean over directions.", "The distance to the next band is the least at one k-point, among the states within 0.1 eV of the edge.", "The masses are averaged over magnetic domains.", "Spin–orbit coupling on its heavy atoms can change the masses markedly.", "The moments are held in their order, which a real crystal may have lost at 300 K. Another order, even of nearly the same energy, can halve or double a heavy mass.", "These masses can depend strongly on the U, and with the same U two codes differed by a quarter in one of our tests. Real carriers in such a crystal may hop as small polarons, which are left out.", "The remaining notes are on the crystal's structure and ground state.", "In our tests on oxides, the gap in r²SCAN with a U missed measured ones by 0.5 eV on average, and was about as often too wide as too narrow.", "r²SCAN+U can choose the wrong magnetic order, or give one to a crystal that really has none."], "caution": "Some of these results are doubtful; see the notes after them.", "values": {"electron_mass_mₑ": 0.71, "electron_masses_by_direction_mₑ": {"in the ab plane": 0.76, "along c": 0.64}, "electron_density_of_states_mass_mₑ": 1.4, "effective_density_of_conduction_states_at_300_K_per_cm3": 4e+19, "distance_to_the_next_conduction_band_of_its_spin_eV": 0.2, "hole_mass_mₑ": 6.1, "hole_masses_by_direction_mₑ": {"in the ab plane": 7.6, "along c": 4.4}, "hole_density_of_states_mass_mₑ": 12, "effective_density_of_valence_states_at_300_K_per_cm3": 1.1e+21, "distance_to_the_next_valence_band_of_its_spin_eV": 0.05}, "structure": {"cell": {"a": 4.985, "c": 13.169}, "sites": [["Li", "3a", 0, 0, 0], ["Li", "3a", 0, 0, 0.5062], ["Mn", "3a", 0, 0, 0.2193], ["W", "3a", 0, 0, 0.7198], ["O", "9b", 0.0511, 0.337, 0.2941], ["O", "9b", 0.0514, 0.7108, 0.7948]], "relaxed_in": "r²SCAN+U (U = 1.7 eV on Mn and 3 eV on W)", "starting_structure": "a calculated one from the Materials Project"}, "ground_state": {"method": "r²SCAN+U", "program": "dft", "energy_above_hull_meV_per_atom": 55, "magnetic_order": "antiferromagnetic"}, "notes_on_the_results": {"notes": ["The magnetic cell is twice as large as the crystal's primitive cell. That folds the bands, so the next band can be the same one, brought from another wavevector."], "on_the_method": {"known_error": "We have no test on magnets or on bands as narrow as its holes', whose masses depend strongly on the functional and the U, and whose real carriers often hop as small polarons."}}, "run_times": {"this_property": ["r²SCAN+U single point with band energies, 6 runs (20 atoms, 216 k-points, spin-polarised): from 53 s (bands at 302 k-points) to 2.6 min (bands at 320 k-points) on 16 vCPUs, summing to 9.4 min.", "BoltzTraP2, band interpolation and Boltzmann transport (20 atoms, 16 bands, 666 irreducible k-points): 13 s on 4 vCPUs (AMD EPYC).", "Together these used 2.5 vCPU-hours."]}}